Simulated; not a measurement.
{"formula": "Ca2NbMoO6", "space_group": "P2_1/c", "property": "relaxed structure and formation energy", "method": {"name": "r²SCAN+U (U = 2.7 eV on Mo)", "program": "dft", "known_error": "On oxides and halides with a U in our tests, it missed measured formation enthalpies by 0.03 eV per atom and volumes by 1% on average. Its competing phases and elements may have used any of our builds. Put on one zero, their energies agreed within 0.13 meV per atom in nine of ten, but about one magnetic run in fifty ended in another state."}, "notes": ["A learned potential took the relaxation's first steps, and DFT finished it. No distortion of lower symmetry was looked for, except any that an order of spins or orbitals brings, so the crystal may be unstable against one.", "The hull is built from a list of measured and predicted phases of these elements, in the same method. Most of those were relaxed by a learned potential and then loosely by DFT, which in a few left the potential's cell as it was.", "The energies of the metals with a U, and of O₂, F₂ and Cl₂, each have a shift that is fitted to measured formation enthalpies.", "A label such as O1 counts that element's sites, in the structure's order.", "The formation energy is relative to fcc Ca, bcc Nb, Mo's fitted energy and O₂'s fitted energy.", "Our list of phases has no other structure of this formula, so none was compared.", "A non-collinear magnetic order, of which none was calculated, may be lower.", "The gap in r²SCAN+U may be too narrow, but a U on Mo or W can also open a gap in a crystal that is really a metal.", "r²SCAN+U can choose the wrong magnetic order, or give one to a crystal that really has none."], "caution": "Some of these results are doubtful; see the notes after them.", "structure": {"cell": {"a": 5.483, "b": 5.678, "c": 9.6, "beta": 125.04}, "sites": [["Ca", "4e", 0.2392, 0.0534, 0.7522], ["Nb", "2a", 0, 0, 0], ["Mo", "2d", 0.5, 0, 0.5], ["O", "4e", 0.1351, 0.211, 0.4447], ["O", "4e", 0.2457, 0.6932, 0.4521], ["O", "4e", 0.3414, 0.0365, 0.2422]], "relaxed_in": "r²SCAN+U (U = 2.7 eV on Mo)", "before_relaxation": {"source": "a guess, made by putting other elements into a known structure and scaling its cell", "space_group": "P2_1/c", "cell": {"a": 5.547, "b": 5.708, "c": 9.675, "beta": 124.83}, "sites": [["Ca", "4e", 0.2404, 0.0504, 0.7508], ["Nb", "2a", 0, 0, 0], ["Mo", "2d", 0.5, 0, 0.5], ["O", "4e", 0.1393, 0.2168, 0.4516], ["O", "4e", 0.242, 0.691, 0.4565], ["O", "4e", 0.3253, 0.0277, 0.2373]]}}, "values": {"formation_energy_eV_per_atom": -3.024, "energy_above_hull_meV_per_atom": 0, "band_gap_eV": 1.95, "gap_is_direct": false, "least_direct_gap_eV": 2.16, "density_g_per_cm3": 4.95, "volume_Å3_per_atom": 12.23, "magnetic_order": "antiferromagnetic", "kind_of_order_is_decided_in_this_method": true, "net_moment_μB_per_formula_unit": 0.0, "dimensions_of_bonding": 3, "is_polar": false, "nearest_neighbours_Å": {"Nb–O": 1.99, "Mo–O": 2.11, "Ca–O": 2.33}, "neighbours": {"Ca": "8 O at 2.33 to 2.81 Å [1 more O at 3.25 Å]", "Nb": "6 O at 1.99 Å [NbO₆ octahedron]", "Mo": "6 O (4 at 2.11 and 2 at 2.12 Å) [MoO₆ octahedron]", "O1": "1 Nb at 1.99 Å, 1 Mo at 2.12 Å and 3 Ca (1 at 2.36, 1 at 2.60 and 1 at 2.81 Å)", "O2": "1 Nb at 1.99 Å, 1 Mo at 2.11 Å and 3 Ca (1 at 2.36, 1 at 2.64 and 1 at 2.73 Å)", "O3": "1 Nb at 1.99 Å, 1 Mo at 2.11 Å and 2 Ca at 2.33 and 2.41 Å"}, "shortest_distances_of_other_pairs_Å": {"Ca–Mo": 3.2, "Ca–Nb": 3.22, "Ca–Ca": 3.85, "Nb–Mo": 3.93}, "lowest_mixture_of_other_formulas": [{"formula": "Ca4Nb2O9", "space_group": "P2_1/c", "share_of_atoms": 0.375, "formation_energy_eV_per_atom": -3.332, "structure_is_from": "the Materials Project"}, {"formula": "CaMo2O4", "space_group": "Pnma", "share_of_atoms": 0.35, "formation_energy_eV_per_atom": -2.387, "structure_is_from": "the Materials Project"}, {"formula": "Ca2Nb2O7", "space_group": "P2_1", "share_of_atoms": 0.275, "formation_energy_eV_per_atom": -3.294, "structure_is_from": "the Materials Project"}], "energy_above_that_mixture_meV_per_atom": -33}, "notes_on_the_results": {"notes": ["Through its 8 O, Ca shares faces with 1 Nb and 1 Mo, edges with 4 Ca, 2 Nb and 2 Mo, and corners with 6 Ca, 1 Nb and 1 Mo. Through its 6 O, Nb shares faces with 2 Ca, edges with 4 Ca, and corners with 2 Ca and 6 Mo. Through its 6 O, Mo shares faces with 2 Ca, edges with 4 Ca, and corners with 2 Ca and 6 Nb.", "In rougher runs, whose k-points may differ, another magnetic order lies only 0.5 meV per Mo above the one that is given, and has a gap in r²SCAN+U that is about 0.3 eV wider.", "Occupations of the d shells' natural orbitals, out of 1 for each spin, with U = 2.7 eV on Mo: Mo, majority 0.98, 0.97, 0.96, 0.30, 0.29 and minority 0.26 × 2, 0.13, 0.12, 0.11.", "The band gap is indirect, from the zone-boundary point k = (0.5, 0.5, −1) to Γ. The least direct gap lies at the zone-boundary point k = (0.5, 0.5, −0.5). Here k is in the reciprocal axes of the conventional cell."]}, "run_times": {"relaxation_and_ground_state": ["The learned potential PET-MAD, first guess at the structure, which DFT may not use (20 atoms): 18 s on 4 vCPUs (AMD EPYC).", "r²SCAN+U single point, 6 runs (20 atoms): from 13 s (36 k-points, light settings) to 25 s (48 k-points, spin-polarised, light settings) on 4 vCPUs (AMD EPYC), summing to 2.0 min.", "r²SCAN+U single point, 10 runs (spin-polarised): from 10 s (20 atoms, 36 k-points, light settings) to 22 s (40 atoms, 20 k-points, light settings) on 16 vCPUs (AMD EPYC), summing to 2.8 min.", "r²SCAN+U relaxation, 2 runs (20 atoms, spin-polarised): 16 s (36 k-points, 4 steps) and 24 s (72 k-points, 6 steps) on 16 vCPUs (AMD EPYC).", "r²SCAN+U single point with band energies, 2 runs (20 atoms, 150 k-points, spin-polarised): 37 s (bands at 59 k-points) and 40 s (bands at 146 k-points) on 16 vCPUs (AMD EPYC).", "Together these used 85 vCPU-minutes."]}}